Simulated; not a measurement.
{"formula": "Sr5Ti2N6", "space_group": "C2/c", "property": "elastic stiffness", "method": {"name": "r²SCAN, from the stresses under strains of about 1% with the atoms relaxed, at 0 K", "program": "dft", "known_error": "In our tests of r²SCAN on semiconductors and insulators without moments, the bulk modulus was typically 6% from the measured one (167 crystals), and the shear modulus 4%, mostly too high (57)."}, "notes": ["The constants are the independent ones, in Voigt's notation, with x along a and y in the plane of a and b.", "The first three moduli are a polycrystal's, as Hill's means of Reuss's and Voigt's bounds, and they give the sound speeds and the Debye temperature. The hydrostatic bulk modulus is a single crystal's, in the limit of zero pressure. The minimum conductivity is Cahill's estimate of what vibrations alone would carry in the same solid fully disordered, at high temperature, and isn't the crystal's.", "An elastically stable crystal can still have unstable vibrations.", "The remaining notes are on the crystal's structure and ground state.", "The gap in r²SCAN is typically 20 to 30% too narrow, by our tests."], "caution": "The crystal's structure or ground state is in some doubt; see the notes after the results.", "values": {"bulk_modulus_GPa": 72.3, "shear_modulus_GPa": 30.7, "young_modulus_GPa": 80.8, "poisson_ratio": 0.31, "elastically_stable": true, "elastic_constants_GPa": {"C11": 140, "C12": 39.6, "C13": 52.0, "C22": 85.8, "C23": 61.5, "C33": 144, "C44": 33.9, "C55": 30.4, "C66": 26.9, "C15": 4.7, "C25": 4.1, "C35": -14.7, "C46": -3.3}, "density_g_per_cm3": 4.27, "hydrostatic_bulk_modulus_GPa": 69.4, "bulk_modulus_bounds_GPa": [69.4, 75.1], "shear_modulus_bounds_GPa": [28.8, 32.7], "universal_anisotropy_index": 0.75, "bulk_over_shear_modulus": 2.35, "young_moduli_along_x_y_z_GPa": [114, 54.2, 84.3], "linear_compressibilities_along_x_y_z_per_TPa": [4.12, 8.59, 1.69], "longitudinal_sound_speed_km_per_s": 5.15, "transverse_sound_speed_km_per_s": 2.68, "mean_sound_speed_km_per_s": 3.0, "debye_temperature_K": 338, "minimum_lattice_thermal_conductivity_W_per_m_K": 0.84}, "structure": {"cell": {"a": 10.581, "b": 6.826, "c": 13.593, "beta": 101.83}, "sites": [["Sr", "4e", 0, 0.1426, 0.25], ["Sr", "8f", 0.0402, 0.2371, 0.0012], ["Sr", "8f", 0.1559, 0.3812, 0.7213], ["Ti", "8f", 0.224, 0.3905, 0.4285], ["N", "8f", 0.0555, 0.4847, 0.3761], ["N", "8f", 0.1479, 0.0261, 0.6444], ["N", "8f", 0.2121, 0.1044, 0.4266]], "relaxed_in": "r²SCAN", "starting_structure": "a calculated one from the Materials Project"}, "ground_state": {"method": "r²SCAN", "program": "dft", "energy_above_hull_meV_per_atom": 35, "magnetic_order": "none"}, "notes_on_the_results": {"notes": ["The remaining notes are on the crystal's structure and ground state.", "The crystal lies 35 meV per atom above another structure of this formula, one built by analogy with a form of Ba₅Ti₂N₆, in space group P-1."]}, "run_times": {"this_property": ["r²SCAN relaxation in a fixed cell for the elastic constants, 5 runs (26 atoms, 42 k-points): from 32 s (1 step) to 2.1 min (5 steps) on 4 vCPUs, summing to 5.8 min.", "r²SCAN relaxation in a fixed cell for the elastic constants, 3 runs (26 atoms, 42 k-points, 5 steps): 15 to 33 s each on 16 vCPUs (Intel Xeon), summing to 70 s.", "r²SCAN relaxation in a fixed cell for the elastic constants (26 atoms, 42 k-points, 5 steps): 5 s on one H100 GPU.", "Together these used 42 vCPU-minutes and 5 s of an H100."]}}